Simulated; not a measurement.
{"what": "Decomposition of MoOF3 in the gas", "formula": "MoOF3", "about": "The first step by which one uncharged molecule falls into two, in the gas, which competes with atomic layer deposition. Routes of several steps, chains of radicals, reactions between molecules and those on surfaces weren't searched, and any of them can be far faster. The molecule is a precursor, a co-reactant or a possible by-product of a cycle that deposits a conductor, and may never have been made. Formulas show which atoms are joined, and no multiple bonds.", "method": {"program": "Our DFT code, in Gaussian basis sets, with all electrons and scalar relativity (X2C), but for the values that are marked as in plane waves.", "search": "The learned potential OrbMol-v2 searched each species' shapes, conformers and spins. It also ranked the breaking of every bond outside a ring, and the usual eliminations, in which an atom or group moves through a ring of up to six to another that then leaves. It sought the saddles of up to six with low products. DFT followed the loss of each ligand from a metal, and what the potential found likeliest of the rest. Retro-ene steps, those that break two bonds of a ring, and most within one alkyl group weren't searched.", "structures": "The lowest few forms of each low spin, and the saddles, were relaxed in PBE0-D3(BJ), which also gave the harmonic vibrations. That used x2c-TZVPPall on C and H, and the energies' basis on other atoms.", "energies": "Single points on those structures, each with a search for lower electronic states, in x2c-TZVPPall (quadruple zeta from K on) with added diffuse functions, and with no counterpoise correction. Open shells are unrestricted, and so is a singlet where that lowers it. Each species has the spin that is lowest in ωB97M-V, which is the main method, and a saddle has the molecule's. ωB97M(2) is a double hybrid, which can fail badly for a partly filled d shell.", "CCSD(T)": "On restricted Hartree–Fock orbitals, in x2c-TZVPPall, plus MP2's change on going to x2c-QZVPPall with added diffuse functions. Hf to Hg instead have cc-pwCVTZ-PP and cc-pwCVQZ-PP, with core potentials. The valence is correlated, with any shells just under it. It isn't extrapolated to a complete basis.", "ωB97M-V in PySCF": "A repeat in a second code, PySCF, on the same structures, in def2-TZVPPD, which has core potentials beyond Kr and otherwise no relativity.", "plane_waves": "Four functionals that are used on metals' surfaces are shown for comparison, and enter no rate. They are PAW single points on the same structures and spins, with 10 Å or more between periodic images, and cutoffs centred on 510 or 570 eV. RPBE has no dispersion, and optB88-vdW is close kin to rev-vdW-DF2, so their agreement shows little.", "thermal_terms": "An ideal gas of rigid rotors with unscaled harmonic vibrations, in one conformer. The entropy of modes under about 100 cm⁻¹ is damped by Grimme's formula. All the methods share these terms, and the spin–orbit shift.", "charges_and_bond_orders": "Intrinsic charges come from our DFT code's own form of intrinsic atomic orbitals, and bond orders are Wiberg–Mayer indices in similar orbitals.", "rates": "A channel with a saddle has transition-state theory's rate, with no tunnelling. One without is a rough ceiling, as no path was calculated: the equilibrium constant, times the rate at which its products would rejoin at every collision of hard spheres 5 Å across. That ceiling and kT/h cap every channel. A barrier to rejoining, a change of spin or the need to line up can make the real rate lower by powers of ten. Each is then slowed to 100 Pa of N2 by Lindemann and Hinshelwood's formula, with strong collisions and harmonic states. They're forward rates alone, and an error of 10 kJ/mol changes one 8-fold at 300 °C. The shared entropies' error can be tenfold too, and isn't in the spread."}, "check_against_measurements": "On 30 measured transition metals' bond enthalpies (nearly all to F, Cl or methyl, and none of them to Zr or Hf), ωB97M-V is off by a mean of 18 kJ/mol (4.8%), and passes the marks that were set beforehand. Against 5 measured rates of silanes' and aluminium alkyls' eliminations at high pressure, the rates were off by a mean factor of 18.1 in ωB97M-V, 19.8 in PBE0-D3(BJ) and 86.0 in r²SCAN-D4. As free-energy barriers, in ωB97M-V, 8 differences between them of over 0.2 eV (0.68 on average) were 29% off, and 100% had the right sign. So ωB97M-V missed our pass mark (tenfold, with differences under 50% off and 85% right in sign). No transition metal's rate was checked, nor the slowing at low pressure.", "searched": {"starts_of_the_molecule": 20, "channels_ranked_by_the_learned_potential": 3, "saddles_sought": 0, "saddles_that_it_found": 0}, "channels": [{"reaction": "MoOF3 → MoOF2 + F", "how": "a ligand leaves the metal", "products_less_the_molecule": {"enthalpy_at_298_K_kJ_per_mol": {"ωB97M-V": 447.8, "PBE0-D3(BJ)": 442.9, "r²SCAN-D4": 471.1, "ωB97M(2)": 451.4, "CCSD(T)": 440.4, "ωB97M-V in PySCF": 448.9}, "agreement": "They agree on its sign, and span 31 kJ/mol, or 7% of ωB97M-V's.", "the_same_in_plane_waves": {"rev-vdW-DF2": 498.3, "r²SCAN+rVV10": 475.7, "optB88-vdW": 492.4, "RPBE": 457.4}, "spin–orbit_shift_within_those_kJ_per_mol (self-consistent two-component PBE0's)": -1.7, "PBE0-D3(BJ)_entropy_at_298_K_and_1_bar_J_per_mol_K": 124}, "ceiling_on_the_forward_rate_at_300_°C": {"log10_per_s_in_100_Pa_of_N2": {"ωB97M-V": -24.5, "PBE0-D3(BJ)": -24.1, "r²SCAN-D4": -26.6, "ωB97M(2)": -24.8, "CCSD(T)": -23.9}, "in_ωB97M-V": {"at_high_pressure": {"log10_per_s": -24.2, "Arrhenius_energy_kJ_per_mol": 449, "log10_of_the_prefactor_per_s": 16.7}, "log10_of_the_share_of_10_Pa_of_this_reactant_that_this_step_alone_would_split_at_equilibrium": -15.1}}}, {"reaction": "MoOF3 → MoF3 + O", "how": "a ligand leaves the metal", "products_less_the_molecule": {"enthalpy_at_298_K_kJ_per_mol": {"ωB97M-V": 566.0, "PBE0-D3(BJ)": 563.7, "r²SCAN-D4": 609.2, "ωB97M(2)": 602.0, "CCSD(T)": 579.2, "ωB97M-V in PySCF": 566.9}, "agreement": "They agree on its sign, and span 46 kJ/mol, or 8% of ωB97M-V's.", "the_same_in_plane_waves": {"rev-vdW-DF2": 661.3, "r²SCAN+rVV10": 613.5, "optB88-vdW": 650.0, "RPBE": 613.5}, "spin–orbit_shift_within_those_kJ_per_mol (self-consistent two-component PBE0's)": -0.9, "PBE0-D3(BJ)_entropy_at_298_K_and_1_bar_J_per_mol_K": 124}, "ceiling_on_the_forward_rate_at_300_°C": {"log10_per_s_in_100_Pa_of_N2": {"ωB97M-V": -35.0, "PBE0-D3(BJ)": -34.8, "r²SCAN-D4": -38.9, "ωB97M(2)": -38.3, "CCSD(T)": -36.2}, "in_ωB97M-V": {"at_high_pressure": {"log10_per_s": -35.0, "Arrhenius_energy_kJ_per_mol": 567, "log10_of_the_prefactor_per_s": 16.7}, "log10_of_the_share_of_10_Pa_of_this_reactant_that_this_step_alone_would_split_at_equilibrium": -20.5}}}], "these_channels_together": {"conditions": "10 Pa of the vapour in 100 Pa of N2. In ωB97M-V at 300 °C the fastest is MoOF3 → MoOF2 + F, which has only a ceiling. It's for single molecules, with no oligomer counted.", "fastest_of_them_at_300_°C": "the same in every method", "log10_of_the_ceiling_on_the_forward_rate_per_s": {"100 °C": {"ωB97M-V": -46.2, "PBE0-D3(BJ)": -45.5, "r²SCAN-D4": -49.4, "ωB97M(2)": -46.7, "CCSD(T)": -45.1}, "200 °C": {"ωB97M-V": -33.0, "PBE0-D3(BJ)": -32.5, "r²SCAN-D4": -35.5, "ωB97M(2)": -33.4, "CCSD(T)": -32.2}, "300 °C": {"ωB97M-V": -24.5, "PBE0-D3(BJ)": -24.1, "r²SCAN-D4": -26.6, "ωB97M(2)": -24.8, "CCSD(T)": -23.9}, "400 °C": {"ωB97M-V": -18.7, "PBE0-D3(BJ)": -18.3, "r²SCAN-D4": -20.4, "ωB97M(2)": -18.9, "CCSD(T)": -18.1}}, "spread_across_methods_in_powers_of_ten": {"100 °C": 4.3, "200 °C": 3.3, "300 °C": 2.7, "400 °C": 2.2}, "°C_at_which_the_ceiling_on_the_forward_rate_reaches_0.01_per_s": {"ωB97M-V": "over 800", "PBE0-D3(BJ)": "over 800", "r²SCAN-D4": "over 800", "ωB97M(2)": "over 800", "CCSD(T)": "over 800"}, "°C_at_which_MoOF3 → MoOF2 + F_alone_would_split_1%_of_10_Pa_of_its_reactant_at_equilibrium": {"ωB97M-V": "over 800", "PBE0-D3(BJ)": "over 800", "r²SCAN-D4": "over 800", "ωB97M(2)": "over 800", "CCSD(T)": "over 800"}}, "species": [{"species": "MoOF3", "spin_in_ωB97M-V": "doublet", "spins_relaxed_in_DFT": ["doublet"], "in_PBE0-D3(BJ)": {"ligands": [{"ligand": "F", "count": 3, "distances_Å": {"Mo–F": [1.852]}, "summed_bond_order": 0.78, "intrinsic_charge_e": -0.48}, {"ligand": "O", "count": 1, "distances_Å": {"Mo–O": [1.646]}, "summed_bond_order": 2.01, "intrinsic_charge_e": -0.47}], "centre's_charge_e": {"intrinsic": 1.93, "Bader": 2.64}, "dipole_moment_D": 1.32, "highest_filled_level_eV": -7.37, "orbital_gap_eV": 3.67, "zero_point_energy_kJ_per_mol": 23.7, "entropy_at_298_K_J_per_mol_K": 350, "atoms_Å": "Mo 0.000 0.000 0.000; F 1.754 -0.195 0.559; F -0.708 -1.184 1.236; F -0.185 -0.691 -1.705; O -0.490 1.519 0.401"}}, {"species": "MoOF2", "spin_in_ωB97M-V": "triplet", "spins_relaxed_in_DFT": ["singlet", "triplet"], "other_low_spins'_electronic_energies_over_it_kJ_per_mol": {"broken-symmetry singlet": {"ωB97M-V": 24.6, "PBE0-D3(BJ)": 28.0, "r²SCAN-D4": 17.6, "ωB97M(2)": 26.2}}, "in_PBE0-D3(BJ)": {"ligands": [{"ligand": "F", "count": 2, "distances_Å": {"Mo–F": [1.873]}, "summed_bond_order": 0.7, "intrinsic_charge_e": -0.54}, {"ligand": "O", "count": 1, "distances_Å": {"Mo–O": [1.648]}, "summed_bond_order": 2.07, "intrinsic_charge_e": -0.48}], "centre's_charge_e": {"intrinsic": 1.56, "Bader": 2.15}, "atoms_Å": "Mo 0.000 0.000 0.000; F 1.470 0.622 -0.979; F 0.161 -1.728 0.705; O -1.352 0.915 0.227"}}, {"species": "F", "spin_in_ωB97M-V": "doublet"}, {"species": "MoF3", "spin_in_ωB97M-V": "quartet", "spins_relaxed_in_DFT": ["doublet", "quartet"], "other_low_spins'_electronic_energies_over_it_kJ_per_mol": {"broken-symmetry doublet": {"ωB97M-V": 59.5, "PBE0-D3(BJ)": 64.4, "r²SCAN-D4": 52.3, "ωB97M(2)": 64.7}}, "in_PBE0-D3(BJ)": {"ligands": [{"ligand": "F", "count": 3, "distances_Å": {"Mo–F": [1.852]}, "summed_bond_order": 0.8, "intrinsic_charge_e": -0.5}], "centre's_charge_e": {"intrinsic": 1.51, "Bader": 1.95}, "atoms_Å": "Mo 0.000 0.000 0.000; F 0.417 0.969 1.522; F -1.483 0.458 -1.011; F 1.065 -1.426 -0.511"}}, {"species": "O", "spin_in_ωB97M-V": "triplet", "other_low_spins'_electronic_energies_over_it_kJ_per_mol": {"broken-symmetry singlet": {"ωB97M-V": 85.8, "PBE0-D3(BJ)": 72.3, "r²SCAN-D4": 61.5, "ωB97M(2)": 87.5}}}], "relaxed_again_in_plane_waves": {"method": "From the same search, relaxed in rev-vdW-DF2 with the spin held, and with vibrations by finite differences. Its entropy is harmonic, at 1 bar, with softer modes raised to 50 cm⁻¹.", "species": [{"species": "MoOF3", "in_rev-vdW-DF2": {"spin": "doublet", "entropy_at_298_K_J_per_mol_K": 352, "wavenumbers_cm⁻¹_(imaginary_as_negative)": "79 125 132 202 267 659 660 693 1018"}}]}, "run_times": ["search over shapes, conformers and spins, with the learned potential OrbMol-v2, 3 runs (4 to 5 atoms): 21 to 27 s each on 4 vCPUs (AMD EPYC).", "rev-vdW-DF2 relaxations and vibrations in plane waves, in our DFT code (5 atoms): 1,196 s on 8 vCPUs (AMD EPYC).", "single points in four functionals in plane waves, in our DFT code, 6 runs (1 to 5 atoms): 52 to 245 s each on 8 vCPUs (AMD EPYC).", "PBE0-D3(BJ) relaxations and vibrations, in our DFT code, 5 runs (1 to 5 atoms): 5 to 1,290 s each on 4 vCPUs (AMD EPYC).", "single points in four functionals, with PBE0's charges and bond orders, in our DFT code, 8 runs (1 to 5 atoms): 4 to 128 s each on 4 vCPUs (AMD EPYC).", "survey of the ways to fall apart, with the learned potential OrbMol-v2 (5 atoms): 27 s on 4 vCPUs (AMD EPYC).", "PBE0 single points without and with spin–orbit coupling, in our DFT code, 5 runs (1 to 5 atoms): 4 to 40 s each on 4 vCPUs (AMD EPYC).", "CCSD(T) in a triple-zeta basis, and MP2 in a quadruple-zeta one, in our DFT code, 3 runs (4 to 5 atoms): 49 to 160 s each on 8 vCPUs (AMD EPYC).", "CCSD(T) in a triple-zeta basis, and MP2 in a quadruple-zeta one, in our DFT code, 2 runs (1 atoms): 3 to 4 s each on 4 vCPUs (AMD EPYC)."]}